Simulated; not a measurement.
{"formula": "Sr2LuSbO6", "space_group": "R-3", "property": "Bader charges", "method": {"name": "r²SCAN, with Bader's analysis of the density", "program": "our DFT code", "known_error": "In our tests on over 100 crystals, our DFT code's and VASP's mean charges of an element differed by 0.01 e in the median, and by about 0.3 e at most, in perchlorates, where our DFT code's match a calculation with all the electrons."}, "notes": ["A Bader charge is not an oxidation state: in a salt it's usually smaller, and in an alloy it also counts how the atoms share the space.", "Our own script averages the atoms' charges, and gives any maximum of the density on a bond between two like atoms of a non-metal or metalloid to those atoms.", "The values leave out spin–orbit coupling.", "The remaining notes are on the crystal's structure and ground state.", "The gap in r²SCAN is typically 20 to 30% too narrow, by our tests.", "With spin–orbit coupling a gap in r²SCAN is usually too narrow, so it needn't be nearer the real one than the gap without."], "values": {"mean_charges_e": {"Sr": 1.63, "Lu": 2.19, "Sb": 3.07, "O": -1.42}, "mean_basin_volumes_Å3": {"Sr": 16.6, "Lu": 11.3, "Sb": 8.7, "O": 14.1}}, "structure": {"cell": {"a": 5.82, "c": 14.072}, "sites": [["Sr", "6c", 0, 0, 0.2524], ["Lu", "3a", 0, 0, 0], ["Sb", "3b", 0, 0, 0.5], ["O", "18f", 0.0187, 0.4458, 0.2473]], "relaxed_in": "r²SCAN", "starting_structure": "a calculated one, made by putting other elements into a structure from the Materials Project or the Crystallography Open Database and relaxing it with the learned potential PET-OMat"}, "ground_state": {"method": "r²SCAN", "program": "our DFT code", "energy_above_hull_meV_per_atom": 0, "magnetic_order": "none"}, "run_times": {"this_property": ["Our DFT code, r²SCAN single point with Bader charges (10 atoms, 7×7×7 k-mesh): 9 s on 4 vCPUs (AMD EPYC)."]}}